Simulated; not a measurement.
{"series": "A molecule breaks one of a surface atom's bonds (the etchant: H₂O; the proton's relay: H₂O; the surface: Ge(110), with one H on each top Ge atom; the site: 1; the atom's end groups: (OH)₂; the atom's bonds to the solid: 2; the earlier steps: 1 × H₂O; the kind of bond: one to the solid)", "what_changes": "the bond", "about": "These values are gathered from the members' own records, and the series may have further members that aren't given here. A pair of members is compared in the methods that have both. The methods disagree on it if two put it in opposite orders, each by more than any stated margin, and it's otherwise too close to tell if one is within that margin. Signs are counted likewise. A percentage is null where the mean size is within the margin. Agreement between methods doesn't show that they're right.", "quantities": [{"quantity": "the adsorption energy, in eV", "methods_and_checks": ["Plane-wave PAW DFT on slabs in VASP 6.6.1, with no zero-point terms. A learned potential proposed the structures, r²SCAN+rVV10 converged them, and any other method is a single point on those. Where 17 saddles from the same search were set against experiments, mostly for small molecules on silicon and metals, r²SCAN+rVV10's energy from the gas was off by 0.38 eV on average (70% of their mean size), and too low in 16. Against seven measured activation energies of eliminations from silanes, halodisilanes and germanes in the gas, r²SCAN+rVV10 with zero-point terms was off by 0.18 eV on average (8%), and missed our mark on the changes between like reactions (0.28 eV off, or about 100% of their mean size). On those molecules ωB97M-V (7%) and CCSD(T) (5%) met our marks. The highest step of one atom's removal didn't predict the measured activation energies of eight whole etches of Si and SiO₂, and missed our mark. Three of those, all by halogens or their atoms, had a stage for which no path to a stable product was found, and the other five were off by 0.8 eV on average (about 80%). These checks, and any counts of repeated searches, are from calculations in our DFT code, another code. The quickest 26 of 28 steps that were searched afresh in both codes had the same sort of outcome, though in one a search found only a part of the path. Their r²SCAN+rVV10 barriers and other energies differed by a mean 0.018 eV (under 2%), and by at most 0.05 eV but for two reaction energies (0.13 and 0.28 eV), whose searches probably found different products. The other 2 weren't compared. RPBE has no dispersion term, so can put a state that dispersion binds, as it does a large adsorbed molecule, far too high. The methods' agreement is therefore also counted without it. A value “on a cluster” is a hybrid's on the slab, corrected to the named method on a cluster that is cut from it, and so isn't independent of that hybrid's."], "members": [{"member": "to *Ge (a back bond)", "note": "Earlier steps pressed their atoms into a tight place, and the value includes the relief of any strain there.", "r²SCAN+rVV10": -1.05, "HSE06-D3(BJ)": -0.96, "rev-vdW-DF2": -1.01, "RPBE": -0.42, "ωB97M-V on a cluster": -0.97}, {"member": "to *GeH (a chain bond)", "note": "Its own record lists a doubt. Its path starts with one bond already parted, for which no saddle was located. Earlier steps pressed their atoms into a tight place, and the value includes the relief of any strain there.", "r²SCAN+rVV10": -1.02, "HSE06-D3(BJ)": -0.91, "rev-vdW-DF2": -0.96, "RPBE": -0.38, "ωB97M-V on a cluster": -0.93}], "agreement": {"margin": 0.03, "all methods but RPBE and ωB97M-V on a cluster": {"on_each_member's_sign": {"agree": 2, "disagree": 0}, "on_each_pair's_order": {"agree": 0, "disagree": 0, "too_close_to_tell": 1}}, "all methods": {"on_each_member's_sign": {"agree": 2, "disagree": 0}, "on_each_pair's_order": {"agree": 0, "disagree": 0, "too_close_to_tell": 1}}, "HSE06-D3(BJ) against r²SCAN+rVV10": {"on_each_member's_sign": {"agree": 2, "disagree": 0}, "on_each_pair's_order": {"agree": 0, "disagree": 0, "too_close_to_tell": 1}, "mean_difference": 0.1, "mean_absolute_difference_as_percent_of_the_mean_size": 9.7, "mean_absolute_difference_in_changes_between_members_as_percent_of_their_mean_size": 66.7}, "rev-vdW-DF2 against r²SCAN+rVV10": {"on_each_member's_sign": {"agree": 2, "disagree": 0}, "on_each_pair's_order": {"agree": 0, "disagree": 0, "too_close_to_tell": 1}, "mean_difference": 0.05, "mean_absolute_difference_as_percent_of_the_mean_size": 4.8, "mean_absolute_difference_in_changes_between_members_as_percent_of_their_mean_size": 66.7}, "RPBE against r²SCAN+rVV10": {"on_each_member's_sign": {"agree": 2, "disagree": 0}, "on_each_pair's_order": {"agree": 0, "disagree": 0, "too_close_to_tell": 1}, "mean_difference": 0.635, "mean_absolute_difference_as_percent_of_the_mean_size": 61.4, "mean_absolute_difference_in_changes_between_members_as_percent_of_their_mean_size": 33.3}, "ωB97M-V on a cluster against r²SCAN+rVV10": {"on_each_member's_sign": {"agree": 2, "disagree": 0}, "on_each_pair's_order": {"agree": 0, "disagree": 0, "too_close_to_tell": 1}, "mean_difference": 0.085, "mean_absolute_difference_as_percent_of_the_mean_size": 8.2, "mean_absolute_difference_in_changes_between_members_as_percent_of_their_mean_size": 33.3}}}, {"quantity": "the reaction energy, in eV", "methods_and_checks": ["Plane-wave PAW DFT on slabs in VASP 6.6.1, with no zero-point terms. A learned potential proposed the structures, r²SCAN+rVV10 converged them, and any other method is a single point on those. Where 17 saddles from the same search were set against experiments, mostly for small molecules on silicon and metals, r²SCAN+rVV10's energy from the gas was off by 0.38 eV on average (70% of their mean size), and too low in 16. Against seven measured activation energies of eliminations from silanes, halodisilanes and germanes in the gas, r²SCAN+rVV10 with zero-point terms was off by 0.18 eV on average (8%), and missed our mark on the changes between like reactions (0.28 eV off, or about 100% of their mean size). On those molecules ωB97M-V (7%) and CCSD(T) (5%) met our marks. The highest step of one atom's removal didn't predict the measured activation energies of eight whole etches of Si and SiO₂, and missed our mark. Three of those, all by halogens or their atoms, had a stage for which no path to a stable product was found, and the other five were off by 0.8 eV on average (about 80%). These checks, and any counts of repeated searches, are from calculations in our DFT code, another code. The quickest 26 of 28 steps that were searched afresh in both codes had the same sort of outcome, though in one a search found only a part of the path. Their r²SCAN+rVV10 barriers and other energies differed by a mean 0.018 eV (under 2%), and by at most 0.05 eV but for two reaction energies (0.13 and 0.28 eV), whose searches probably found different products. The other 2 weren't compared. RPBE has no dispersion term, so can put a state that dispersion binds, as it does a large adsorbed molecule, far too high. The methods' agreement is therefore also counted without it. A value “on a cluster” is a hybrid's on the slab, corrected to the named method on a cluster that is cut from it, and so isn't independent of that hybrid's."], "members": [{"member": "to *Ge (a back bond)", "note": "Earlier steps pressed their atoms into a tight place, and the value includes the relief of any strain there.", "r²SCAN+rVV10": -0.41, "HSE06-D3(BJ)": -0.28, "rev-vdW-DF2": -0.36, "RPBE": -0.44, "ωB97M-V on a cluster": -0.45}, {"member": "to *GeH (a chain bond)", "note": "Its own record lists a doubt. Earlier steps pressed their atoms into a tight place, and the value includes the relief of any strain there. It's to the lowest product found. The path's own is +0.50 eV in r²SCAN+rVV10.", "r²SCAN+rVV10": 0.44, "HSE06-D3(BJ)": 0.58, "rev-vdW-DF2": 0.53, "RPBE": 1.11}], "agreement": {"margin": 0.03, "all methods but RPBE and ωB97M-V on a cluster": {"on_each_member's_sign": {"agree": 2, "disagree": 0}, "on_each_pair's_order": {"agree": 1, "disagree": 0}}, "all methods": {"on_each_member's_sign": {"agree": 2, "disagree": 0}, "on_each_pair's_order": {"agree": 1, "disagree": 0}}, "HSE06-D3(BJ) against r²SCAN+rVV10": {"on_each_member's_sign": {"agree": 2, "disagree": 0}, "on_each_pair's_order": {"agree": 1, "disagree": 0}, "mean_difference": 0.135, "mean_absolute_difference_as_percent_of_the_mean_size": 31.8, "mean_absolute_difference_in_changes_between_members_as_percent_of_their_mean_size": 1.2}, "rev-vdW-DF2 against r²SCAN+rVV10": {"on_each_member's_sign": {"agree": 2, "disagree": 0}, "on_each_pair's_order": {"agree": 1, "disagree": 0}, "mean_difference": 0.07, "mean_absolute_difference_as_percent_of_the_mean_size": 16.5, "mean_absolute_difference_in_changes_between_members_as_percent_of_their_mean_size": 4.7}, "RPBE against r²SCAN+rVV10": {"on_each_member's_sign": {"agree": 2, "disagree": 0}, "on_each_pair's_order": {"agree": 1, "disagree": 0}, "mean_difference": 0.32, "mean_absolute_difference_as_percent_of_the_mean_size": 82.4, "mean_absolute_difference_in_changes_between_members_as_percent_of_their_mean_size": 82.4}}}]}